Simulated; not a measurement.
{"formula": "C12H10CuN6S2", "space_group": "C2/c", "property": "orbital make-up of the electronic states", "method": {"name": "r²SCAN+rVV10, with Löwdin's projections of the states", "program": "our DFT code", "known_error": "In our tests on 61 crystals, our DFT code and VASP agreed within 0.05 eV on a centre and 1 point on a share nine times in ten, but another choice of orbitals often changes a share by 10 to 60% of itself, and typically moves a centre by 0.1 eV, or by 0.3 for an early metal's d and 0.7 for a metal's p."}, "notes": ["Our DFT code projects the states on free atoms' orbitals, made orthogonal by Löwdin's method, and our own script averages over energy, so counts and shares are approximate.", "A shell's centre is the mean energy of the middle 80% of its filled states, over all its element's atoms, and its marks are the means around their 10% and 90% points. Its count includes its share of the bonds, so a formally empty shell has one too.", "What a shell has below the lowest energy that is counted, as in the 2s bands of N, O and F, is left out, so its count can be short.", "Energies are from the valence-band top, and states are counted down to −12 eV. A shell may have gaps between its marks, so its centre is a mean and needn't be a level. Weight in a distant band can pull a mark far out, and the centre too.", "The shares of the highest filled and the lowest empty state are means over any states that are degenerate with them. Those within 0.3 eV can differ, since a flatter band nearby can outweigh that state.", "The rest of the states lies in shells that aren't named, such as most elements' outer s, or in no orbital, as between the atoms. Most metals' empty p shells aren't projected on, so their neighbours' counts and shares take in part of that weight.", "The remaining notes are on the crystal's structure and ground state.", "Without a U, the gap in r²SCAN+rVV10 of a compound with moments on an open d shell can be several times too narrow.", "r²SCAN+rVV10 can choose the wrong magnetic order, or give one to a crystal that really has none."], "caution": "The crystal's structure or ground state is in some doubt; see the notes after the results.", "structure": {"cell": {"a": 8.641, "b": 14.848, "c": 10.34, "beta": 89.66}, "sites": [["Cu", "4e", 0, 0.1042, 0.25], ["C", "8f", 0.0755, 0.2876, 0.2815], ["C", "8f", 0.1247, 0.2346, 0.6312], ["C", "8f", 0.152, 0.3614, 0.3407], ["C", "8f", 0.1609, 0.0434, 0.9077], ["C", "8f", 0.1928, 0.1512, 0.6228], ["C", "8f", 0.2143, 0.3071, 0.6713], ["N", "8f", 0.083, 0.4416, 0.3647], ["N", "8f", 0.1225, 0.015, 0.3381], ["N", "8f", 0.1419, 0.2048, 0.2877], ["H", "8f", 0.0327, 0.4478, 0.1391], ["H", "8f", 0.0062, 0.2447, 0.6012], ["H", "8f", 0.145, 0.4932, 0.402], ["H", "8f", 0.1298, 0.0943, 0.584], ["H", "8f", 0.1722, 0.3757, 0.67], ["S", "8f", 0.2176, 0.1223, 0.0046]], "relaxed_in": "r²SCAN+rVV10", "starting_structure": "a measured one from the Crystallography Open Database"}, "values": {"filled_shells": {"Cu 3d": {"electrons_per_atom": 9.2, "centre_eV": -3.03, "lower_mark_eV": -5.7, "upper_mark_eV": -1.5}, "C 2p": {"electrons_per_atom": 2.5, "centre_eV": -5.44, "lower_mark_eV": -9.4, "upper_mark_eV": -1.8}, "N 2p": {"electrons_per_atom": 3.7, "centre_eV": -5.23, "lower_mark_eV": -9.2, "upper_mark_eV": -0.9}, "H 1s": {"electrons_per_atom": 0.6, "centre_eV": -7.01, "lower_mark_eV": -10.0, "upper_mark_eV": -4.2}, "S 3p": {"electrons_per_atom": 4.3, "centre_eV": -2.48, "lower_mark_eV": -6.2, "upper_mark_eV": -0.8}}, "shares_within_0.3_eV_of_the_valence_band_top_percent": {"C 2p": 59, "N 2p": 31, "S 3p": 7, "Cu 3d": 1, "the rest": 2}, "shares_within_0.3_eV_of_the_conduction_band_bottom_percent": {"Cu 3d": 54, "N 2p": 22, "C 2p": 7, "S 3p": 2, "H 1s": 1, "the rest": 14}, "shares_of_the_highest_filled_state_percent": {"C 2p": 61, "N 2p": 30, "S 3p": 6, "Cu 3d": 1, "the rest": 2}, "shares_of_the_lowest_empty_state_percent": {"Cu 3d": 53, "N 2p": 22, "C 2p": 8, "S 3p": 2, "H 1s": 1, "the rest": 14}}, "ground_state": {"method": "r²SCAN+rVV10", "program": "our DFT code", "energy_above_hull_meV_per_atom": 204, "magnetic_order": "antiferromagnetic", "kind_of_order_is_decided_in_this_method": false}, "notes_on_the_results": {"notes": ["The remaining notes are on the crystal's structure and ground state.", "Its volume ends 6% smaller than in the measured structure from which it began. The calculation leaves out thermal and zero-point expansion.", "The magnetic order is undecided, since the lowest states are too close to rank with confidence."]}, "run_times": {"this_property": ["Our DFT code, r²SCAN+rVV10 single point with density of states (62 atoms, 48 k-points, 384-point k-mesh for the density of states, spin-polarised): 21 min on 16 vCPUs (Intel Xeon)."]}}